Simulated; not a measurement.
{"formula": "SrPtZn2Ge", "space_group": "Imm2", "property": "orbital make-up of the electronic states", "method": {"name": "r²SCAN, with Löwdin's projections of the states", "program": "our DFT code", "known_error": "In our tests on 61 crystals, our DFT code and VASP agreed within 0.05 eV on a centre and 1 point on a share nine times in ten, but another choice of orbitals often changes a share by 10 to 60% of itself, and typically moves a centre by 0.1 eV, or by 0.3 for an early metal's d and 0.7 for a metal's p."}, "notes": ["Our DFT code projects the states on free atoms' orbitals, made orthogonal by Löwdin's method, and our own script averages over energy, so counts and shares are approximate.", "A shell's centre is the mean energy of the middle 80% of its filled states, over all its element's atoms, and its marks are the means around their 10% and 90% points. Its count includes its share of the bonds, so a formally empty shell has one too.", "In our tests against measurement (in arXiv:1505.05245 and arXiv:2007.11150), r²SCAN put the d states of Zn and Cd 1.6 to 3.2 eV too high.", "Energies are from the Fermi level, and states are counted down to −12 eV, or −17 for Zn 3d, Ge 4s and Ge 4p. A shell may have gaps between its marks, so its centre is a mean and needn't be a level. Weight in a distant band can pull a mark far out, and the centre too.", "Densities of states are of both spins, and are converged to about 5%, except beside narrow peaks and in dips. Those at the Fermi level are averaged over about 0.1 eV, so beside a steep edge they take in its tail.", "The rest of the states lies in shells that aren't named, such as most elements' outer s, or in no orbital, as between the atoms. Most metals' empty p shells aren't projected on, so their neighbours' counts and shares take in part of that weight.", "The empty d shell of Sr is projected on for the shares, and not for the counts.", "The d shell of Sr is wide enough to take in part of the neighbours' states, so its weight at the Fermi level can be too high.", "These states are calculated without spin–orbit coupling, which would split Pt 5d."], "values": {"filled_shells": {"Pt 5d": {"electrons_per_atom": 9.3, "centre_eV": -3.24, "lower_mark_eV": -5.0, "upper_mark_eV": -1.5}, "Zn 3d": {"electrons_per_atom": 10.0, "centre_eV": -7.47, "lower_mark_eV": -7.8, "upper_mark_eV": -7.0}, "Ge 4s": {"electrons_per_atom": 1.7, "centre_eV": -8.81, "lower_mark_eV": -10.3, "upper_mark_eV": -2.9}, "Ge 4p": {"electrons_per_atom": 3.7, "centre_eV": -2.99, "lower_mark_eV": -6.1, "upper_mark_eV": -0.5}}, "states_at_the_fermi_level_per_eV_per_atom": 0.48, "mean_states_per_eV_per_atom_in_ranges_from_the_fermi_level": {"−1.5 to 0 eV": 0.49, "−0.3 to 0 eV": 0.48, "0 to 0.3 eV": 0.45, "0 to 1.5 eV": 0.35}, "shares_at_the_fermi_level_percent": {"Sr 4d": 27, "Ge 4p": 26, "Pt 5d": 15, "Ge 4s": 2, "Zn 3d": 1, "the rest": 29}, "states_at_the_fermi_level_per_eV_per_atom_of_its_element": {"Sr 4d": 0.66, "Pt 5d": 0.37, "Zn 3d": 0.013, "Ge 4s": 0.047, "Ge 4p": 0.62}}, "structure": {"cell": {"a": 4.318, "b": 4.358, "c": 10.486}, "sites": [["Sr", "2a", 0, 0, 0], ["Pt", "2b", 0, 0.5, 0.256], ["Zn", "2a", 0, 0, 0.6238], ["Zn", "2b", 0, 0.5, 0.7486], ["Ge", "2a", 0, 0, 0.3753]], "relaxed_in": "r²SCAN", "starting_structure": "a calculated one from the Alexandria database"}, "ground_state": {"method": "r²SCAN", "program": "our DFT code", "energy_above_hull_meV_per_atom": 113, "magnetic_order": "none"}, "notes_on_the_results": {"notes": ["Within 1.5 eV of the Fermi level the density of states, per eV and atom and averaged over about 0.1 eV, is highest (0.67) at −1.15 eV. It stays above half of that from −1.53 to +0.58 eV, which reaches beyond those 1.5 eV. Within 1.5 eV of the Fermi level it is lowest (0.26) at the upper end of that range."]}, "run_times": {"this_property": ["Our DFT code, r²SCAN single point with density of states, 2 runs (5 atoms, 9×9×9 k-mesh, 17×17×17 k-mesh for the density of states): 19 to 26 s each on 16 vCPUs (AMD EPYC).", "Of these, the runs added for the analysis of the shells (methods run: r²SCAN) used 6.9 vCPU-minutes.", "Of these, the runs added for the analysis of the Fermi level (methods run: r²SCAN) used 5.1 vCPU-minutes.", "A calculation may also rest on runs that weren't added for it."]}}